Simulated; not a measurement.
{"formula": "SrSb2O4", "space_group": "C2/m", "property": "relaxed structure and formation energy", "method": {"name": "r²SCAN+rVV10", "program": "dft", "known_error": "On layered crystals in our tests, it missed measured formation enthalpies by 0.08 eV per atom and volumes by 1.9% on average. Its competing phases and elements may have used any of our builds. Put on one zero, their energies agreed within 0.13 meV per atom in nine of ten, but about one magnetic run in fifty ended in another state."}, "notes": ["A learned potential took the relaxation's first steps, and DFT finished it. No distortion of lower symmetry was looked for, except any that an order of spins or orbitals brings, so the crystal may be unstable against one.", "The values with spin–orbit coupling rest on a further run, with no atom moved. All the others leave it out.", "The hull is built from a list of measured and predicted phases of these elements, in the same method. Most of those were relaxed by a learned potential and then loosely by DFT, which in a few left the potential's cell as it was.", "A label such as Sb1 counts that element's sites, in the structure's order.", "The formation energy is relative to fcc Sr (ferromagnetic in r²SCAN+rVV10, unlike the real metal; the moments lower that metal by about 8 meV per Sr atom), rhombohedral Sb and O₂ molecules.", "The gap in r²SCAN+rVV10 is typically 20 to 30% too narrow, by our tests."], "caution": "Some of these results are doubtful; see the notes after them.", "structure": {"cell": {"a": 19.33, "b": 4.161, "c": 6.302, "beta": 97.08}, "sites": [["Sr", "4i", 0.2437, 0, 0.2526], ["Sb", "4i", 0.0947, 0, 0.8582], ["Sb", "4i", 0.413, 0, 0.7183], ["O", "4i", 0.0986, 0, 0.1835], ["O", "4i", 0.1937, 0, 0.8608], ["O", "4i", 0.3163, 0, 0.605], ["O", "4i", 0.4044, 0, 0.0376]], "relaxed_in": "r²SCAN+rVV10", "before_relaxation": {"source": "a guess, made by putting other elements into another crystal's structure, and relaxing or resizing it with learned potentials", "space_group": "C2/m", "cell": {"a": 19.956, "b": 4.14, "c": 6.441, "beta": 96}, "sites": [["Sr", "4i", 0.2472, 0, 0.2511], ["Sb", "4i", 0.0956, 0, 0.886], ["Sb", "4i", 0.4066, 0, 0.6973], ["O", "4i", 0.1029, 0, 0.2046], ["O", "4i", 0.1914, 0, 0.8727], ["O", "4i", 0.3115, 0, 0.6055], ["O", "4i", 0.4032, 0, 0.0126]]}}, "values": {"formation_energy_eV_per_atom": -2.056, "energy_above_hull_meV_per_atom": 6, "cohesive_energy_eV_per_atom": 4.76, "band_gap_eV": 3.29, "gap_is_direct": false, "least_direct_gap_eV": 3.52, "density_g_per_cm3": 5.22, "volume_Å3_per_atom": 17.96, "magnetic_order": "none", "formation_energy_with_spin_orbit_eV_per_atom": -2.047, "band_gap_with_spin_orbit_eV": 3.27, "least_direct_gap_with_spin_orbit_eV": 3.51, "dimensions_of_bonding": 2, "is_polar": false, "nearest_neighbours_Å": {"Sb–O": 1.91, "Sr–O": 2.48}, "neighbours": {"Sr": "7 O at 2.48 to 2.78 Å", "Sb1 and Sb2": "4 O at 1.91 to 2.19 Å [SbO₄, all to one side, with angles of 72 to 145°]", "O1": "3 Sb (1 at 2.04 and 2 at 2.19 Å) and 1 Sr at 2.78 Å", "O2 and O3": "1 Sb at 1.91 to 1.92 Å and 3 Sr at 2.48 to 2.60 Å", "O4": "3 Sb (1 at 2.04 and 2 at 2.18 Å)"}, "shortest_distances_of_other_pairs_Å": {"Sb–Sb": 3.4, "Sr–Sb": 3.57, "Sr–Sr": 3.73}, "lowest_mixture_of_other_formulas": [{"formula": "Sr2Sb2O7", "space_group": "Imma", "share_of_atoms": 0.786, "formation_energy_eV_per_atom": -2.405, "structure_is_from": "the Materials Project"}, {"formula": "Sb2O3", "space_group": "Pccn", "share_of_atoms": 0.119, "formation_energy_eV_per_atom": -1.449, "structure_is_from": "the Materials Project"}, {"formula": "Sb", "share_of_atoms": 0.095}], "energy_above_that_mixture_meV_per_atom": 6}, "notes_on_the_results": {"notes": ["Through its 7 O, Sr shares edges with 6 Sr and 3 Sb, and corners with 3 Sb. Through its 4 O, Sb1 shares edges with 1 Sr and 2 Sb, and corners with 2 Sr and 2 Sb (Sb–O–Sb 145°). Through its 4 O, Sb2 shares edges with 2 Sr and 2 Sb, and corners with 1 Sr and 2 Sb (Sb–O–Sb 144°).", "The strongest bonds, judged by their lengths, form layers, and the shortest contact between those is Sb–O at 3.67 Å.", "The Sb₂O₃ in the mixture lies 4 meV per atom below its usual form, which is in space group Fd-3m (COD 9007609).", "Learned potentials relaxed some other structures of this formula and put them higher, and DFT didn't calculate them, so one may still be lower.", "No moments survive from a start with parallel spins.", "The band gap is indirect, from the zone-boundary point k = (1, 0, 0) to a point near k = (0.01, 0.43, −0.5). The least direct gap lies at a point near k = (0.72, 0, 0.23). Here k is in the reciprocal axes of the conventional cell."]}, "run_times": {"relaxation_and_ground_state": ["The learned potential PET-MAD, first guess at the structure, which DFT may not use (14 atoms): 12 s on 4 vCPUs (AMD EPYC).", "r²SCAN+rVV10 single point, 2 runs (14 atoms): 8 s (25 k-points) and 13 s (36 k-points, spin-polarised) on 4 vCPUs (AMD EPYC).", "r²SCAN+rVV10 relaxation, 2 runs (14 atoms): 9 s (162 k-points, 2 steps) and 12 s (36 k-points, 8 steps) on 16 vCPUs (AMD EPYC).", "r²SCAN+rVV10 single point with band energies, 3 runs (14 atoms, 36 k-points): from 6 s (bands at 32 k-points) to 11 s (bands at 90 k-points) on 16 vCPUs (AMD EPYC), summing to 23 s.", "r²SCAN+rVV10+SOC single point with band energies (14 atoms, 25 k-points, bands at 12 k-points): 10 s on 16 vCPUs (AMD EPYC).", "Together these used 17 vCPU-minutes."]}}